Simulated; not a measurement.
{"formula": "Hg3AsS4Br", "space_group": "P6_3mc", "property": "relaxed structure and ground state", "method": {"name": "B3LYP", "program": "dft", "in_general": "The crystal is relaxed with density functional theory in a plane-wave PAW code, using B3LYP, a hybrid functional that was fitted to molecules, with a fifth of exact exchange, with spin. DFT starts from a learned potential's guess (PET-MAD or PET-OMat) where that lies near the starting structure, and from the starting structure too where the guess goes far. A few collinear magnetic orders are tried wherever a moment survives, and the relaxation keeps the starting symmetry unless such an order lowers it. All this is at 0 K, for perfectly ordered crystals, without zero-point energy, spin–orbit coupling, a Hubbard U or long-range dispersion forces. Here r²SCAN relaxes each crystal first and searches its magnetic orders. B3LYP then relaxes it again on a coarser k-mesh, and its energy is corrected to the usual mesh by the change that r²SCAN shows between the two. In HSE06, where we tested it, that leaves an error of about 2 meV per atom in an insulator, and up to 20 in a metal. Where both functionals give a crystal no moments and a gap of over 0.15 eV, and r²SCAN shows that the coarser mesh displaces its structure, that is corrected in the same way."}, "structure": {"cell": {"a": 7.64, "c": 11.071}, "sites": [["Hg", "6c", 0.4986, 0.5014, 0], ["As", "2a", 0, 0, 0.001], ["S", "2b", "1/3", "2/3", 0.1085], ["S", "6c", 0.1499, 0.8501, 0.3956], ["Br", "2b", "1/3", "2/3", 0.6851]], "relaxed_in": "B3LYP", "starting_structure": "a measured one from the Crystallography Open Database", "before_relaxation": {"space_group": "P6_3mc", "cell": {"a": 7.43, "c": 9.364}, "sites": [["Hg", "6c", 0.4954, 0.5046, 0], ["As", "2a", 0, 0, 0.018], ["S", "2b", "1/3", "2/3", 0.137], ["S", "6c", 0.1488, 0.8512, 0.3852], ["Br", "2b", "1/3", "2/3", 0.7216]]}}, "values": {"volume_Å3_per_atom": 31.09, "density_g_per_cm3": 5.25, "formation_energy_eV_per_atom": -0.196, "band_gap_eV": 2.79, "least_direct_gap_eV": 2.83, "magnetic_order": "none"}, "measured": ["Measured at an unlisted temperature: a = 7.430 Å and c = 9.364 Å (Inorganic Chemistry, 2000; COD 4321634). The relaxed volume is 25.0% larger. In the measured cell, the relaxed fractional coordinates put every atom within 0.29 Å of its measured place. One Hg atom's 3 nearest S in the measured crystal lie at a mean of 2.51 Å, and in the relaxed one the same atoms lie at a mean of 2.57 Å. Either the calculation or the measurement may be at fault, since published coordinates are often much less sure than the cell."], "notes_on_the_results": {"notes": ["Relaxed Hg₃AsS₄Br: space group P6_3mc, 18 atoms in the primitive cell, 31.09 Å³ per atom, 5.25 g/cm³", "Neighbours: Hg has 3 S (1 at 2.50 and 2 at 2.60 Å) and 1 Br at 3.02 Å [HgS₃Br, with angles of 91, 108, 109 and 124°]. As has 3 S at 2.30 Å [AsS₃ trigonal pyramid]. S1 has 3 Hg at 2.50 Å. S2 has 1 As at 2.30 Å and 2 Hg at 2.60 Å. Br has 3 Hg at 3.02 Å. The shortest Hg–Hg distance is 3.79 Å.", "The strongest bonds, judged by their lengths, form layers, and the shortest contact between those is S–S at 4.00 Å.", "Formation energy: −0.196 eV per atom, from solid Hg (space group R-3m), grey As (space group R-3m), orthorhombic S₈ (space group Fddd) and solid Br₂ (space group Cmce).", "Magnetism: no moments.", "r²SCAN had relaxed the crystal to 26.09 Å³ per atom.", "Band gap (B3LYP): 2.79 eV, indirect, from M to Γ. The least direct gap is 2.83 eV, at Γ. On this structure r²SCAN's gap is 1.87 eV, and its least direct gap is 1.94 eV."]}, "run_times": {"this_calculation": ["The learned potential PET-MAD, first guess at the structure, which DFT may not use (18 atoms): 10 s on 4 vCPUs (AMD EPYC).", "r²SCAN single point, 3 runs (18 atoms): from 16 s (18 k-points) to 35 s (100 k-points) on 4 vCPUs (AMD EPYC), summing to 84 s.", "r²SCAN relaxation (18 atoms, 3×3×3 k-mesh, 7 steps): 44 s on 4 vCPUs (AMD EPYC).", "r²SCAN relaxation (18 atoms, 100 k-points, 2 steps): 11 s on 16 vCPUs (AMD EPYC).", "B3LYP relaxation, 2 runs (18 atoms, 18 k-points): 50 s (2 steps) and 2.2 min (8 steps) on 16 vCPUs (AMD EPYC).", "r²SCAN single point with band energies (18 atoms, 18 k-points, bands at 22 k-points): 25 s on 16 vCPUs (Intel Xeon).", "r²SCAN single point with band energies (18 atoms, 18 k-points, bands at 8 k-points): 20 s on 4 vCPUs (AMD EPYC).", "B3LYP single point with band energies (18 atoms, 18 k-points, bands at 1 k-point): 54 s on 16 vCPUs (Intel Xeon).", "Together these used 83 vCPU-minutes."]}}